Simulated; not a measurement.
{"formula": "La8Sb3PTe4", "space_group": "R-3m", "property": "relaxed structure and formation energy", "method": {"name": "r²SCAN+rVV10", "program": "dft"}, "notes": ["A learned potential took the relaxation's first steps, and DFT finished it. No distortion of lower symmetry was looked for, except any that an order of spins or orbitals brings, so the crystal may be unstable against one.", "The values with spin–orbit coupling rest on a further run, with no atom moved. All the others leave it out.", "The hull is built from a list of measured and predicted phases of these elements, in the same method. Most of those were relaxed by a learned potential and then loosely by DFT, which in a few left the potential's cell as it was.", "The states at the Fermi level are averaged over about 0.1 eV.", "A label such as La1 counts that element's sites, in the structure's order.", "The formation energy is relative to double hcp La, rhombohedral Sb, black P (measured enthalpies usually start from red P or else from white P, which lies higher) and trigonal Te.", "Our list of phases has no other structure of this formula, so none was compared."], "values": {"formation_energy_eV_per_atom": -1.756, "energy_above_hull_meV_per_atom": 16, "cohesive_energy_eV_per_atom": 5.24, "band_gap_eV": 0.0, "states_at_fermi_level_per_eV_per_atom": 0.44, "unenhanced_sommerfeld_coefficient_mJ_per_K2_per_mol_of_atoms": 1.04, "density_g_per_cm3": 6.27, "volume_Å3_per_atom": 33.42, "magnetic_order": "none", "formation_energy_with_spin_orbit_eV_per_atom": -1.755, "band_gap_with_spin_orbit_eV": 0.0, "states_at_fermi_level_with_spin_orbit_per_eV_per_atom": 0.44, "dimensions_of_bonding": 3, "is_polar": false, "nearest_neighbours_Å": {"La–P": 3.05, "La–Sb": 3.19, "La–Te": 3.26}, "neighbours": {"La1": "3 Sb at 3.19 Å and 3 Te at 3.26 Å", "La2": "1 P at 3.05 Å, 2 Sb at 3.19 Å and 3 Te (2 at 3.26 and 1 at 3.39 Å) [LaPTe₃, with angles of 86, 88, 93 and 178°]", "Sb": "6 La at 3.19 Å [octahedron, angles 84 to 96°]", "P": "6 La at 3.05 Å [PLa₆ octahedron]", "Te1": "6 La at 3.39 Å [TeLa₆ octahedron]", "Te2": "6 La at 3.26 Å [TeLa₆ octahedron, angles 84 to 96°]"}, "lowest_mixture_of_other_formulas": [{"formula": "La2SbTe", "space_group": "R-3m", "share_of_atoms": 0.75, "formation_energy_eV_per_atom": -1.725, "structure_is_by_analogy": true}, {"formula": "La2PTe", "space_group": "R-3m", "share_of_atoms": 0.25, "formation_energy_eV_per_atom": -1.913, "structure_is_from": "Alexandria"}], "energy_above_that_mixture_meV_per_atom": 16}, "structure": {"cell": {"a": 9.086, "c": 22.441}, "sites": [["La", "6c", 0, 0, 0.2474], ["La", "18h", 0.1596, 0.8404, 0.5772], ["Sb", "9d", 0.5, 0, 0.5], ["P", "3b", 0, 0, 0.5], ["Te", "3a", 0, 0, 0], ["Te", "9e", 0.5, 0, 0]], "relaxed_in": "r²SCAN+rVV10", "before_relaxation": {"source": "a calculated one from the Alexandria database", "space_group": "R-3m", "cell": {"a": 9.117, "c": 22.471}, "sites": [["La", "6c", 0, 0, 0.2476], ["La", "18h", 0.1592, 0.8408, 0.5772], ["Sb", "9d", 0.5, 0, 0.5], ["P", "3b", 0, 0, 0.5], ["Te", "3a", 0, 0, 0], ["Te", "9e", 0.5, 0, 0]]}}, "notes_on_the_results": {"notes": ["Through its 3 Te, La1 shares edges with 3 La, and corners with 9 La (La–Te–La 88 to 180°). Through its 1 P and 3 Te, La2 shares edges with 5 La, and corners with 10 La (La–P/Te–La 88 to 180°). That count leaves out Sb.", "No lower state came from starting with parallel spins."], "on_the_method": {"known_error": "On compounds with a large volume per atom in our tests, it missed measured formation enthalpies by 0.06 eV per atom and volumes by 1.7% on average. Its competing phases and elements may have used any of our builds. Put on one zero, their energies agreed within 0.13 meV per atom in nine of ten, but about one magnetic run in fifty ended in another state."}}, "run_times": {"relaxation_and_ground_state": ["The learned potential PET-MAD, first guess at the structure, which DFT may not use (16 atoms): 13 s on 4 vCPUs (AMD EPYC).", "r²SCAN+rVV10 single point, 2 runs (16 atoms): 16 s (4×4×4 k-mesh, light settings) and 23 s (16 k-points, spin-polarised) on 4 vCPUs (AMD EPYC).", "r²SCAN+rVV10 single point, 3 runs (16 atoms): from 14 s (4×4×4 k-mesh, spin-polarised, light settings) to 24 s (432 k-points) on 16 vCPUs (AMD EPYC), summing to 54 s.", "r²SCAN+rVV10 relaxation (16 atoms, 4×4×4 k-mesh, 5 steps): 15 s on 16 vCPUs (AMD EPYC).", "r²SCAN+rVV10 single point with band energies (16 atoms, 108 k-points, bands at 60 k-points): 29 s on 16 vCPUs (AMD EPYC).", "r²SCAN+rVV10 single point with density of states (16 atoms, 50 k-points, 400-point k-mesh for the density of states): 19 s on 16 vCPUs (AMD EPYC).", "r²SCAN+rVV10+SOC single point with density of states (16 atoms, 50 k-points, 400-point k-mesh for the density of states): 61 s on 16 vCPUs (AMD EPYC).", "Together these used 51 vCPU-minutes."]}}